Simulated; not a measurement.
{"property": "core-level binding energies and their shifts (XPS)", "surface": "bare Mo(110)", "species": "BCl3 (boron trichloride), adsorbed whole. Its B is bonded to 3 Mo of the surface; 3 of its Cl are each bonded to 1 Mo of the surface.", "structure_from": "r²SCAN+rVV10 in our DFT code relaxed it, after a search with a learned potential. It's the lowest structure found in which the adsorbate stays whole, but the search also met a lower product of a reaction. In that functional it lies at -2.37 eV from the clean slab and the free adsorbate.", "series": ["Core levels after adsorption of chlorinating gases on bare Mo(110), changing the gas", "Core levels after adsorption of compounds of B on bare Mo(110), changing the ligands", "Core levels after adsorption of the compounds MCl3 on bare Mo(110), changing the central atom M", "Core levels after adsorption of BCl3 on the close-packed faces of bare metals, changing the metal", "Core levels after adsorption of BCl3 on the metals, nitrides and oxides that meet in selective deposition, changing the surface"], "slab": "The slab was cut from the bulk crystal, with 4 atomic layers. The lowest 2 are held at the bulk's places. Here its cell has 64 Mo, B and 3 Cl in all, on 1.12 nm², which makes 0.89 of the added species per nm².", "definition": "A binding energy is the energy that takes one electron out of that atom's core shell, with the other electrons relaxed and the nuclei held, as in the main line of an X-ray photoelectron spectrum (XPS). It counts from the Fermi level. For a shift from a gas, the clean face's work function is added. A shift is this line less the other, so that a positive one is a higher binding energy. Its initial-state part is the change in the depth of the shell's Kohn–Sham level without a hole, and its final-state part is the rest, which is negative where the hole is better screened. Satellites, multiplets and vibrations are left out.", "method": "Plane-wave PAW DFT in VASP 6.6.1, in r²SCAN, RPBE and PBEsol, all on that one structure, with a cutoff of 450 eV, real-space projectors, Gaussian smearing of 0.15 eV, a Γ-centred 3×3 mesh, and the Coulomb kernel cut off across the vacuum. The PAW files are Mo_sv, B and Cl_GW. Each energy is the difference of two self-consistent total energies, with and without the hole (ΔSCF). The hole is spherical and has no spin, and the rest of the core is frozen. The runs have no spin. The electron goes to the Fermi level. Our own classical correction, for a charge and its mirror image with the calculated dipole, takes out the repulsion of the hole's periodic images. Charges are Bader's, from critic2, and count the hole's own. They're only a rough guide to a shift, since a hole makes its atom's basin swell, and the border between two atoms of one element moves easily. So a species' gain of Bader electrons overstates what the hole draws from the slab, most of all where its atom is bonded to the surface. A bond here is a distance within about 0.4 Å of the sum of two covalent radii.", "scale": "The calculation gives only differences, so each functional is made to match one measured line of each element, which no shift depends on: B 1s at 199.98 eV in BCl3 gas (as given by Beach, 1985); Cl 2p3/2 at 207.39 eV in HCl gas (as given by Beach, 1985); Mo 3d5/2 at 227.9 eV from the Fermi level in molybdenum (as given by the X-Ray Data Booklet).", "known_errors": "Our lab check was on faces of metals, clean and with atoms or small molecules. r²SCAN missed 19 measured shifts of the substrate's own top atoms by 0.07 eV on average, or 20% of their mean size (RPBE by 0.06 eV and PBEsol by 0.06 eV), and by 0.1 at most, and had the right sign in 15 of the 15 of 0.2 eV or more. It missed 34 binding energies by 0.20 eV on average, or 0.05% (RPBE by 0.26 eV and PBEsol by 0.27 eV), and by 0.7 at most. In a change of those from one species or surface to another it missed by 0.29 eV, or 23% of the changes' mean size. That met our own marks. It had no case like this one, with such a species on this sort of substrate, so these values' errors may be larger. On the molecules by which we chose the PAW files, r²SCAN's shifts differed on average from those of all-electron PySCF, whose whole core relaxes, by 0.10 eV for B (3%; 5 molecules; 0.12 eV in the final-state part alone), 0.09 eV for Cl (3%; 7 molecules; 0.03 eV in the final-state part alone) and 0.17 eV for Mo (3%; 4 molecules; 0.04 eV in the final-state part alone). In tests on Al, Cu or Ru, a line moved by 0.02 eV on average and 0.07 at most with the holes twice as far apart, at the same coverage (6 holes, in PBEsol); by 0.01 eV on average and 0.02 at most with a finer k-mesh (6 holes, in PBEsol); by 0.04 eV on average and 0.14 at most with a cutoff of 600 eV and exact projectors (6 holes, in r²SCAN). At the top of a tall species the holes' distance moved one by 0.11 eV. No thicker slab of a metal was tested. No shift of a surface species from a free molecule was checked against measurements, and such a one also has the error of the face's vacuum level. The lines are for this coverage, and include the field of the species in the other cells. In three PBEsol tests outside metals, a quarter of the coverage moved a line by 0.14 to 0.37 eV, or 14 to 27% of the species' change to the vacuum level. A line also depends on its structure: bonds 0.02 Å shorter moved one molecule's Hf 4f by 0.22 eV.", "substrate": {"about": "Its own lines are of a hole in a supercell of 64 atoms of the bulk crystal, at the slab's calculated lattice. The scales' crystals have lattices of their own, so even a pure metal's line can differ a little from the one that sets its scale.", "binding_energy_eV": {"Mo 3d5/2": {"r²SCAN": 227.9, "RPBE": 227.9, "PBEsol": 227.9}}, "clean_face's_work_function_eV": {"r²SCAN": 4.63, "RPBE": 4.45, "PBEsol": 4.74}, "work_function_with_the_species_in_r²SCAN_eV": 4.4}, "lines": [{"line": "B 1s", "atom": "B1", "which_is": "B in BCl3, bonded to 3 Cl, and to 3 Mo of the surface", "atoms_like_it_with_itself": 1, "bond_lengths_ang": {"Cl": [1.88, 1.88, 1.89], "surface Mo": [2.36, 2.6, 2.6]}, "height_over_the_clean_face's_outermost_heavy_atom_ang": 2.0, "binding_energy_eV": {"r²SCAN": 191.7, "RPBE": 191.97, "PBEsol": 191.92}, "shifts": [{"from": "free BCl3's B bonded to 3 Cl", "eV": {"r²SCAN": -3.65, "RPBE": -3.56, "PBEsol": -3.32}, "initial-state_part_in_r²SCAN_eV": -0.44, "final-state_part_in_r²SCAN_eV": -3.21}], "in_r²SCAN": {"bader_charge_without_and_with_the_hole_e": [1.1, 0.0], "species'_gain_of_bader_electrons_with_the_hole": 0.87, "correction_for_the_hole's_images_already_included_eV": 0.0}}, {"line": "Cl 2p3/2", "atom": "Cl2", "which_is": "Cl in BCl3, bonded to B, and to Mo of the surface", "atoms_like_it_with_itself": 3, "bond_lengths_ang": {"B": [1.88], "surface Mo": [2.55]}, "height_over_the_clean_face's_outermost_heavy_atom_ang": 2.6, "binding_energy_eV": {"r²SCAN": 199.74, "RPBE": 199.74, "PBEsol": 199.74}, "shifts": [{"from": "free BCl3's Cl bonded to B", "eV": {"r²SCAN": -2.51, "RPBE": -2.6, "PBEsol": -2.38}, "initial-state_part_in_r²SCAN_eV": 0.54, "final-state_part_in_r²SCAN_eV": -3.05}], "in_r²SCAN": {"bader_charge_without_and_with_the_hole_e": [-0.68, -0.09], "species'_gain_of_bader_electrons_with_the_hole": 0.56, "range_of_the_like_atoms'_initial-state_shifts_from_this_one_eV": [-0.07, 0.0], "correction_for_the_hole's_images_already_included_eV": -0.02}}, {"line": "Mo 3d5/2", "atom": "Mo3", "which_is": "surface Mo bonded to 10 Mo, and to Cl and B of the species", "atoms_like_it_with_itself": 3, "bond_lengths_ang": {"Mo": "2.71 to 3.21", "species Cl": [2.55], "species B": [2.6]}, "height_over_the_clean_face's_outermost_heavy_atom_ang": 0.1, "binding_energy_eV": {"r²SCAN": 227.86, "RPBE": 227.84, "PBEsol": 227.85}, "shifts": [{"from": "the substrate's own line", "eV": {"r²SCAN": -0.03, "RPBE": -0.05, "PBEsol": -0.04}, "initial-state_part_in_r²SCAN_eV": 0.12, "final-state_part_in_r²SCAN_eV": -0.15}], "in_r²SCAN": {"bader_charge_without_and_with_the_hole_e": [0.21, -0.23], "range_of_the_like_atoms'_initial-state_shifts_from_this_one_eV": [-0.16, 0.0], "correction_for_the_hole's_images_already_included_eV": 0.0}}], "agreement_of_the_functionals": {"shifts_whose_sign_they_agree_on": 2, "shifts_whose_sign_they_disagree_on": 0, "other_shifts_within_0.1_eV_of_zero_in_one_or_more": 1, "their_mean_span": "0.19 eV, or 9% of the shifts' mean size"}, "clean_face's_top_atoms'_binding_energies_in_r²SCAN_eV": ["Mo bonded to 10 Mo, 0.0 Å deep: 227.71", "Mo bonded to 14 Mo, 2.1 Å deep: 228.03"], "structure": {"about": "In Å, with z along the outward normal. The atoms with lines are numbered, and the rest of the species and the slab's nearest atoms follow.", "cell_ang": [[10.891, 0.0, 0.0], [-3.63, 10.268, 0.0], [0.0, 0.0, 20.0]], "atoms": ["B1 0.00 0.00 0.00", "Cl2 -0.15 -1.75 0.67", "Mo3 1.59 0.84 -1.88", "Cl 1.60 0.73 0.67", "Cl -1.45 1.03 0.64", "Mo -1.13 0.80 -1.91", "Mo -0.26 -1.78 -1.88", "Mo 2.49 2.10 -4.11", "Mo 4.32 0.81 -1.99", "Mo 0.65 -0.46 -4.10", "Mo 0.67 3.41 -2.00", "Mo 2.51 -1.78 -2.01", "Mo 3.38 -0.46 -4.10", "Mo 3.40 3.39 -1.98", "Mo -0.23 2.09 -4.10", "Mo -2.06 3.40 -1.99", "Mo 7.00 0.81 -1.99"]}, "run_times": ["the ground state of a slab in VASP, in PBEsol and then RPBE and then r²SCAN (68 atoms): 1,697 s on 16 vCPUs (AMD EPYC).", "a core hole of a slab in VASP, in PBEsol and then RPBE and then r²SCAN, 3 runs (68 atoms): 1,504 to 2,576 s each on 16 vCPUs (AMD EPYC)."]}